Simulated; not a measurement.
{"formula": "Li3AgPu2S6", "space_group": "C2/m", "property": "Bader charges", "method": {"name": "r²SCAN, with Bader's analysis of the density", "program": "our DFT code", "known_error": "In our tests on over 100 crystals, our DFT code's and VASP's mean charges of an element differed by 0.01 e in the median, and by about 0.3 e at most, in perchlorates, where our DFT code's match a calculation with all the electrons."}, "notes": ["A Bader charge is not an oxidation state: in a salt it's usually smaller, and in an alloy it also counts how the atoms share the space.", "Our own script averages the atoms' charges, and gives any maximum of the density on a bond between two like atoms of a non-metal or metalloid to those atoms.", "The values leave out spin–orbit coupling.", "The remaining notes are on the crystal's structure and ground state.", "A partly filled 5f shell has several states in r²SCAN, and a calculation can end in one that is up to 0.1 eV per atom above the lowest, with another gap and another ranking of the magnetic orders.", "r²SCAN puts the filled 5f levels of plutonium too high and the empty ones too low, so the real gap may be much wider than r²SCAN's.", "r²SCAN can choose the wrong magnetic order, or give one to a crystal that really has none."], "caution": "The crystal's structure or ground state is in some doubt; see the notes after the results.", "values": {"mean_charges_e": {"Li": 0.91, "Ag": 0.5, "Pu": 1.95, "S": -1.19}, "mean_basin_volumes_Å3": {"Li": 3.9, "Ag": 19.0, "Pu": 18.3, "S": 28.9}}, "structure": {"cell": {"a": 6.694, "b": 11.711, "c": 6.558, "beta": 110.42}, "sites": [["Li", "2a", 0, 0, 0], ["Li", "4g", 0, 0.3371, 0], ["Ag", "2d", 0, 0.5, 0.5], ["Pu", "4h", 0, 0.166, 0.5], ["S", "4i", 0.2362, 0, 0.7583], ["S", "8j", 0.2436, 0.1736, 0.2506]], "relaxed_in": "r²SCAN", "starting_structure": "a calculated one from the Alexandria database"}, "ground_state": {"method": "r²SCAN", "program": "our DFT code", "energy_above_hull_meV_per_atom": 7, "magnetic_order": "ferromagnetic"}, "notes_on_the_results": {"notes": ["The remaining notes are on the crystal's structure and ground state.", "The ground state's moments on plutonium are the spins alone, without the orbital moments that spin–orbit coupling brings. The real moments on plutonium, and their order, may be quite different, or they may vanish."]}, "run_times": {"this_property": ["Our DFT code, r²SCAN single point with Bader charges (12 atoms, 192 k-points, spin-polarised): 56 s on 16 vCPUs (Intel Xeon)."]}}